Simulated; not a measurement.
{"material": "amorphous Si₆₀H₂₃B₁₇ at 2.152 g/cm³", "family": "covalent amorphous films", "design": {"base": "Si", "second": "B", "second_percent": 17, "third": "H", "third_percent": 23, "fourth": null, "fourth_percent": 0, "packing": 97}, "nominal_atomic_percent": {"B": 17.0, "H": 23.0, "Si": 60.0}, "method": "One cell of this glass, which learned potentials quenched from the melt and DFT then relaxed. One cell's values scatter about the glass's. Springs hindered gas molecules from forming while it was hot, and where there is Si they also hinder any O from bonding to C or H. The density is an input. So fast a quench leaves far more dangling bonds than a real film has, and the composition may really crystallise or unmix. VASP then calculated the cells in r²SCAN+rVV10 at one k-point, without spin. A cell counts as relaxed if no force is over 0.15 eV/Å. A learned potential proposes how the ions follow a strain or a field, and directions in which it slides are pinned. That can leave one cell's modulus a fifth too high. The moduli are Voigt's averages, an upper bound. Neighbours are counted within 0.4 Å of the sum of their covalent radii but not across four-membered rings, and their means are over the atoms other than hydrogen. The mean bond length averages each kind of bond's median, and leaves out bonds to hydrogen. The formation energy is from the elements' crystals and molecules, whose runs had their own cutoff and k-meshes, with no correction. The electrons' responses are plain r²SCAN's. The spectrum is of independent electrons on a finer mesh, with the empty bands raised by HSE06's shift. The index is at 633 nm, from ε∞ in a finite field, with that spectrum's dispersion. A defect's absorption can pull a cell's index below √ε∞.", "check_against_measurements": {"summary": "Against measurements on deposited films, at their measured densities, this method's mean error, and its root-mean-square error in a change, were: Young's modulus 15% high and 31% (9 cases, and 4 with no value); index 31% high and 76% (10 cases, and 7 with no value); dielectric constant κ 4% low and 23% (13 cases, and 1 with no value). Over amorphous materials of all sorts, they were 1% high and 2% for 50 bond lengths, and 1% high and 13% for 53 coordination numbers. The index did no better than predicting no change. No formation energy or thermal conductivity was compared.", "properties": {"Young's modulus": {"bar": "missed, with an error in a change of 31%, against a bar of 22% and 143% for predicting no change", "least_change_taken_as_resolved": "37%"}, "dielectric constant κ": {"bar": "missed, with an error in a change of 23%, against a bar of 15% and 40% for predicting no change", "least_change_taken_as_resolved": "27%"}, "mean bond length": {"bar": "missed, with an error in a change of 2.7% among films, against a bar of 2% and 22% for predicting no change", "least_change_taken_as_resolved": "4%"}, "mean coordination number": {"bar": "missed, with an error in a change of 13% (15% among films), against a bar of 10% and 69% for predicting no change", "least_change_taken_as_resolved": "17%"}}, "failed": {"refractive index": "an error in a change of 76%, against a bar of 3.5% and 18% for predicting no change"}}, "atoms_in_the_cell": {"B": 20, "H": 28, "Si": 72}, "density_g_per_cm3": 2.152, "youngs_modulus_gpa": 94.476, "mean_coordination": 4.217, "mean_bond_length_angstrom": 2.241, "formation_energy_ev_per_atom": 0.253, "pressure_gpa": 0.021, "bulk_modulus_gpa": 72.492, "shear_modulus_gpa": 36.824, "hse06_gap_between_levels_at_gamma_ev": 0.218, "failures": ["It gave no response to a field. Its gap in r²SCAN is under 0.25 eV, which is too narrow for a finite field."], "structure_from_the_learned_potential": {"cubic_cell_side_angstrom": 12.048, "positions_angstrom": {"B": [[1.106, 6.804, 10.873], [10.664, 0.47, 10.583], [1.939, 1.87, 10.152], [5.834, 5.2, 9.0], [5.812, 11.644, 0.227], [7.141, 10.793, 0.843], [9.847, 3.145, 5.251], [5.833, 5.018, 10.82], [10.977, 4.105, 9.639], [7.128, 3.522, 6.053], [4.868, 3.548, 11.293], [6.238, 4.512, 2.5], [7.542, 9.904, 6.164], [8.256, 2.612, 5.129], [11.926, 10.225, 5.807], [4.449, 4.599, 9.979], [7.697, 9.441, 11.842], [1.154, 10.907, 4.771], [4.747, 5.076, 2.779], [6.99, 10.907, 11.185]], "H": [[10.601, 2.941, 4.276], [1.168, 10.724, 3.568], [0.78, 7.825, 11.426], [2.17, 3.806, 11.555], [7.708, 11.598, 10.532], [9.954, 10.404, 8.633], [10.969, 3.03, 10.157], [6.964, 4.617, 3.448], [2.108, 6.319, 11.326], [3.432, 0.061, 11.637], [3.465, 5.227, 10.237], [6.814, 4.551, 1.444], [4.236, 3.576, 0.244], [11.756, 0.931, 10.739], [0.049, 7.481, 8.223], [10.748, 10.634, 5.836], [0.229, 10.386, 6.944], [5.518, 2.475, 11.204], [5.785, 11.486, 4.542], [7.297, 4.655, 5.632], [1.579, 12.015, 5.027], [8.246, 0.906, 8.453], [1.082, 2.7, 10.175], [8.516, 9.826, 6.865], [10.079, 1.041, 9.698], [0.755, 7.599, 5.878], [7.177, 11.044, 5.972], [9.199, 0.538, 6.735]], "Si": [[6.376, 8.69, 2.822], [10.757, 2.526, 1.745], [9.733, 9.237, 11.549], [6.926, 7.778, 0.75], [1.169, 2.573, 5.133], [5.156, 0.764, 8.964], [2.308, 6.032, 5.456], [8.201, 6.987, 4.608], [0.161, 1.835, 7.164], [12.021, 4.027, 7.949], [6.565, 7.123, 8.547], [11.254, 11.761, 4.462], [9.848, 7.076, 10.793], [1.533, 0.552, 8.664], [9.13, 3.38, 3.26], [9.113, 4.658, 9.16], [2.009, 4.04, 0.952], [0.977, 10.495, 9.732], [6.028, 8.499, 6.636], [3.904, 1.434, 3.336], [11.779, 4.471, 0.904], [3.492, 5.813, 1.432], [3.427, 1.927, 5.556], [2.096, 0.76, 11.824], [2.023, 5.275, 7.653], [4.09, 8.673, 10.795], [2.989, 10.05, 5.062], [10.262, 1.261, 5.991], [4.123, 4.292, 7.989], [2.423, 7.72, 2.248], [8.932, 6.905, 8.533], [8.001, 2.248, 11.387], [3.978, 9.95, 7.211], [5.062, 6.612, 11.85], [11.488, 5.763, 2.757], [6.291, 10.569, 8.02], [1.159, 10.655, 0.106], [0.521, 4.831, 4.632], [3.268, 7.872, 4.391], [9.742, 1.024, 0.261], [7.642, 1.529, 3.499], [10.77, 4.742, 6.12], [9.884, 10.519, 3.054], [11.259, 9.59, 1.317], [2.651, 8.977, 8.939], [5.767, 2.523, 2.55], [8.561, 6.131, 0.59], [4.354, 5.195, 4.705], [8.165, 9.288, 4.223], [0.13, 7.96, 2.823], [9.874, 6.912, 6.275], [10.678, 10.621, 9.928], [5.111, 3.467, 6.052], [1.321, 7.085, 8.917], [2.179, 1.842, 1.858], [6.479, 9.116, 10.074], [0.294, 1.485, 3.182], [3.511, 0.3, 7.344], [9.156, 5.689, 2.863], [6.137, 1.56, 0.491], [4.522, 11.317, 3.768], [8.47, 11.914, 1.91], [3.091, 9.429, 0.785], [5.645, 7.224, 4.65], [7.283, 1.783, 9.169], [3.748, 2.571, 9.703], [7.181, 3.843, 8.053], [7.763, 4.555, 11.128], [11.58, 5.54, 10.884], [11.64, 8.312, 5.239], [5.058, 10.378, 1.73], [4.903, 11.044, 10.6]]}}, "structure_relaxed_by_dft": {"cubic_cell_side_angstrom": 12.048, "positions_angstrom": {"B": [[1.019, 6.843, 10.85], [10.673, 0.35, 10.565], [1.935, 1.853, 10.182], [5.815, 5.284, 8.977], [5.861, 11.637, 0.172], [7.187, 10.795, 0.842], [9.91, 3.086, 5.264], [5.849, 5.093, 10.819], [10.983, 3.98, 9.614], [7.222, 3.602, 6.035], [4.88, 3.615, 11.315], [6.229, 4.534, 2.489], [7.509, 9.948, 6.095], [8.282, 2.558, 5.166], [11.943, 10.2, 5.796], [4.451, 4.65, 9.973], [7.765, 9.401, 11.954], [1.133, 10.918, 4.692], [4.728, 5.093, 2.694], [7.039, 10.795, 11.142]], "H": [[10.782, 2.59, 4.547], [1.146, 10.742, 3.481], [0.585, 7.877, 11.318], [2.179, 3.855, 11.499], [7.794, 11.447, 10.476], [9.901, 10.236, 8.625], [10.964, 2.924, 10.177], [6.925, 4.572, 3.47], [1.992, 6.414, 11.419], [3.471, 0.166, 11.843], [3.459, 5.281, 10.216], [6.834, 4.536, 1.436], [4.239, 3.658, 0.267], [11.809, 0.725, 10.699], [0.032, 7.445, 8.18], [10.763, 10.619, 5.826], [0.277, 10.382, 6.928], [5.485, 2.492, 11.245], [5.746, 11.545, 4.508], [7.371, 4.736, 5.589], [1.622, 11.993, 5.016], [8.267, 0.99, 8.435], [1.047, 2.655, 10.195], [8.442, 10.022, 6.868], [10.125, 0.974, 9.683], [0.737, 7.532, 5.859], [6.998, 11.109, 5.968], [9.224, 0.464, 6.855]], "Si": [[6.362, 8.781, 2.842], [10.734, 2.496, 1.744], [9.746, 9.122, 11.561], [6.952, 7.745, 0.865], [1.23, 2.558, 5.23], [5.146, 0.903, 9.023], [2.318, 5.993, 5.417], [8.225, 7.045, 4.576], [0.173, 1.754, 7.196], [0.016, 3.973, 7.927], [6.574, 7.21, 8.562], [11.25, 11.776, 4.531], [9.776, 6.951, 10.722], [1.564, 0.514, 8.705], [9.16, 3.312, 3.31], [9.174, 4.687, 9.24], [1.973, 4.068, 0.895], [0.949, 10.458, 9.725], [5.981, 8.57, 6.654], [3.889, 1.508, 3.324], [11.747, 4.448, 0.88], [3.417, 5.823, 1.421], [3.5, 1.972, 5.574], [2.102, 0.778, 11.884], [2.015, 5.262, 7.627], [3.99, 8.773, 10.824], [2.976, 10.076, 5.005], [10.226, 1.23, 6.067], [4.12, 4.326, 7.988], [2.389, 7.724, 2.245], [8.936, 6.887, 8.425], [8.017, 2.259, 11.418], [3.916, 9.94, 7.145], [5.097, 6.646, 11.927], [11.469, 5.738, 2.746], [6.25, 10.846, 7.669], [1.127, 10.67, 0.101], [0.565, 4.774, 4.56], [3.2, 7.865, 4.397], [9.77, 1.008, 0.207], [7.621, 1.513, 3.529], [10.835, 4.697, 6.089], [9.925, 10.569, 3.026], [11.258, 9.548, 1.324], [2.63, 8.979, 8.909], [5.779, 2.55, 2.561], [8.552, 6.049, 0.67], [4.383, 5.276, 4.641], [8.182, 9.371, 4.193], [0.106, 7.933, 2.841], [9.916, 6.866, 6.213], [10.657, 10.498, 9.894], [5.18, 3.574, 6.037], [1.307, 7.067, 8.882], [2.157, 1.925, 1.866], [6.422, 8.859, 10.414], [0.303, 1.584, 3.216], [3.588, 0.3, 7.351], [9.145, 5.618, 2.926], [6.128, 1.573, 0.482], [4.489, 11.379, 3.716], [8.488, 11.963, 1.91], [3.034, 9.453, 0.815], [5.707, 7.314, 4.661], [7.321, 1.851, 9.191], [3.718, 2.648, 9.747], [7.132, 3.928, 8.045], [7.743, 4.558, 11.183], [11.542, 5.463, 10.845], [11.66, 8.292, 5.23], [5.018, 10.402, 1.688], [5.039, 10.998, 10.486]]}}, "run_times": ["melt and quenches on learned NEPs in LAMMPS, and an anneal on PET-MAD-S 1.6, 6 runs (120 atoms): 5,588 to 5,817 s each on 4 vCPUs (AMD EPYC).", "r²SCAN+rVV10 relaxation in VASP, 6 runs (120 atoms): 369 to 1,317 s each on 16 vCPUs (AMD EPYC).", "r²SCAN response to a field in VASP, with no result, 3 runs: 59 to 72 s each on 16 vCPUs (AMD EPYC).", "r²SCAN+rVV10 elastic constants in VASP, 6 runs (120 atoms): 654 to 1,282 s each on 16 vCPUs (AMD EPYC, Intel Xeon).", "HSE06 levels in VASP, 4 runs (120 atoms): 93 to 110 s each on 16 vCPUs (AMD EPYC).", "r²SCAN optical spectrum in VASP, 4 runs (120 atoms): 398 to 466 s each on 16 vCPUs (AMD EPYC).", "r²SCAN response to a field in VASP (120 atoms): 1,445 s on 16 vCPUs (AMD EPYC).", "r²SCAN+rVV10 force constants in VASP (120 atoms): 623 s on 16 vCPUs (AMD EPYC)."]}